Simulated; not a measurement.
{"formula": "SrCrO3", "space_group": "P4/mmm", "property": "magnetic ground state among collinear orders", "method": {"name": "r²SCAN+U (U = 1 eV on Cr)", "program": "dft", "known_error": "On oxides and halides with a U in our tests, it told rightly whether a magnet has a net moment or is an antiferromagnet in 158 of 184, missed measured ordered moments by 0.3 μB on average, and gave an order to 10 of 11 that really have none."}, "notes": ["The moments are spins alone, and a site's is that within a sphere whose radius is about 0.4 of its atom's shortest bond.", "A label such as O2 counts that element's sites, in the structure's order.", "With a U, an order of the d orbitals can distort a crystal far more than it really does."], "caution": "Some of these results are doubtful; see the notes after them.", "structure": {"cell": {"a": 3.786, "c": 3.883}, "sites": [["Sr", "1a", 0, 0, 0], ["Cr", "1d", 0.5, 0.5, 0.5], ["O", "1c", 0.5, 0.5, 0], ["O", "2e", 0, 0.5, 0.5]], "relaxed_in": "r²SCAN+U (U = 1 eV on Cr)", "starting_structure": "a calculated one from the Materials Project"}, "values": {"magnetic_order": "antiferromagnetic", "kind_of_order_is_decided_in_this_method": false, "net_moment_μB_per_formula_unit": 0.0, "site_moments_μB": {"Cr": [1.72, -1.72], "O2": [0.08, -0.08]}, "list_of_orders": [{"order": "spins opposed in all of the Cr–Cr pairs at 3.82 Å and none at 5.41 Å", "energy_meV_per_magnetic_atom": -35}, {"order": "the ground state's order (spins opposed in 1/3 of the Cr–Cr pairs at 3.82 Å and 2/3 at 5.41 Å)", "energy_meV_per_magnetic_atom": -28}, {"order": "spins opposed in 2/3 of the Cr–Cr pairs at 3.82 Å and 2/3 at 5.41 Å", "energy_meV_per_magnetic_atom": -26}, {"order": "spins opposed in 5/6 of the Cr–Cr pairs at 3.82 Å and 1/3 at 5.41 Å", "energy_meV_per_magnetic_atom": -23}, {"order": "parallel spins", "energy_meV_per_magnetic_atom": 0}]}, "ground_state": {"method": "r²SCAN+U", "program": "dft", "energy_above_hull_meV_per_atom": 46}, "notes_on_the_results": {"notes": ["A like structure relaxes to a lower minimum, which may have another magnetic order, so the kind of order isn't decided.", "By their coarse meshes of k-points, the list's energies can be several meV off.", "The crystal's structure is within 0.1 Å of space group Pm-3m.", "The crystal's relaxation began in space group Pm-3m with 5 atoms in the primitive cell, and didn't keep that symmetry.", "Another structure of this formula, one built by analogy with a form of SrMoO₃, in space group P4/mmm, which starts out like the crystal and relaxes to a lower minimum, lies 14 meV per atom below the crystal.", "Spins are parallel out to 3.79 Å, and opposed in all of the Cr–Cr pairs at 3.88 Å and in none at 5.35 Å. The spins form alternating (001) layers, 3.9 Å apart. In the usual cubic axes of the undistorted crystal, they are (100) layers. The pairs that O bridges at over 140° are Cr–O–Cr at 3.79 Å (180°), all parallel; and Cr–O–Cr at 3.88 Å (180°), all opposed.", "This is the lowest state found from 16 collinear starts. The list's distances and energies, per Cr, are from rougher runs with fewer k-points, on the structure relaxed from parallel spins. With the two compared states relaxed and with the full k-points, this state lies 44 meV per Cr below parallel spins. The order that is lowest in the list ends 9.8 meV per Cr above this one. The list leaves out further states, from −21 up.", "The Cr ions lie on a symmetry axis and, by a rough count from the net moment, may have their d level partly filled. Uniform strains that split it led to no clearly lower state, but no run started from a Jahn–Teller distortion that alternates from ion to ion. So r²SCAN+U could have missed a gap that needs such a distortion, or an order of the orbitals or charges.", "The electrons with a U may settle in several states, and this is the lowest that a search found in this cell. The orbitals with a U have less symmetry than the starting structure, and the atoms were free to follow. A run that starts from free atoms' orbitals, with high parallel spins, ends instead in another metallic state. Before DFT's relaxation, which may have begun from a structure that a learned potential had relaxed, that lies 4 meV per atom above the lowest state that a search of the orbitals finds.", "The crystal comes out as a metal with its U, which suits insulators: a U favours moments, and an order of charges or orbitals that would open a gap can be missed."]}}